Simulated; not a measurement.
{"formula": "KNpO4", "space_group": "P2_1/c", "property": "electric field gradients and quadrupole couplings", "method": {"name": "r²SCAN", "program": "dft", "known_error": "In our tests on 74 crystals, 83 quadrupole couplings of various elements lay typically 10% from the measured ones, and within 25% four times in five, though small ones can be far off."}, "notes": ["The gradients are for atoms at rest. Vzz is the tensor's principal value of largest size. A coupling is the size of eQVzz/h, for the isotope's tabulated quadrupole moment Q (Stone, IAEA, INDC(NDS)-0833, 2021). A site's number counts its element's sites in the structure's order. The gradients are calculated with harder PAW data than usual, which can change the gradients at elements other than Np by about a tenth.", "Spin–orbit coupling is left out, which can move the gradients at and beside Np. In our tests it moved some heavy elements' by next to nothing, and Bi's in Bi₂Se₃ by over half.", "The remaining notes are on the crystal's structure and ground state.", "Where empty 5f levels set the gap, that in r²SCAN can be far narrower than a hybrid functional's, and we haven't tested it against measurement.", "With spin–orbit coupling a gap in r²SCAN is usually too narrow, so it needn't be nearer the real one than the gap without."], "values": {"sites": {"K": {"Vzz_1e21_V_per_m2": 2.5, "asymmetry": 0.77, "isotope": "39K", "quadrupole_coupling_size_MHz": 3.65, "highest_NQR_line_MHz": 2.0}, "Np": {"Vzz_1e21_V_per_m2": 86.4, "asymmetry": 0.37, "Vzz_axis": "towards a neighbouring O"}, "O1": {"Vzz_1e21_V_per_m2": 3.32, "asymmetry": 0.65, "isotope": "17O", "quadrupole_coupling_size_MHz": 2.06, "highest_NQR_line_MHz": 0.576}, "O2": {"Vzz_1e21_V_per_m2": 4.33, "asymmetry": 0.63, "isotope": "17O", "quadrupole_coupling_size_MHz": 2.68, "highest_NQR_line_MHz": 0.753}}}, "structure": {"cell": {"a": 6.207, "b": 5.762, "c": 5.829, "beta": 101.48}, "sites": [["K", "2a", 0, 0, 0], ["Np", "2d", 0.5, 0, 0.5], ["O", "4e", 0.2201, 0.1118, 0.4593], ["O", "4e", 0.4036, 0.6985, 0.7251]], "relaxed_in": "r²SCAN", "starting_structure": "a calculated one from the Alexandria database"}, "ground_state": {"method": "r²SCAN", "program": "dft", "energy_above_hull_meV_per_atom": 46, "magnetic_order": "none"}, "run_times": {"this_property": ["r²SCAN single point with electric field gradients (12 atoms, 200 k-points, 800 eV cutoff): 93 s on 4 vCPUs (Intel Xeon)."]}}